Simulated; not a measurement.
{"formula": "K6MnF8", "space_group": "Fm-3m", "property": "effective masses", "method": {"name": "r²SCAN+U without spin–orbit coupling or phonons, as the bare bands' conductivity masses, averaged over each edge's carriers at 300 K", "program": "The DFT code and BoltzTraP2 26.3.1"}, "notes": ["The distance to the next band is the least at one k-point, among the states within 0.1 eV of the edge.", "A density-of-states mass is that of one band with both spins which would hold as many carriers.", "The moments are held in their order, which a real crystal may have lost at 300 K. Another order, even of nearly the same energy, can halve or double a heavy mass.", "Values are capped at 50 mₑ. A heavier mass is only rough, and the interpolation's noise can make it far too light.", "These masses can depend strongly on the U, and with the same U two codes differed by a quarter in one of our tests. Real carriers in such a crystal may hop as small polarons, which are left out.", "The remaining notes are on the crystal's structure and ground state.", "In our tests on five chlorides and bromides, the gap in r²SCAN with a U was up to 1.5 eV too narrow. We have tested no fluoride, whose gap may be several eV too narrow.", "r²SCAN+U can choose the wrong magnetic order, or give one to a crystal that really has none."], "caution": "Some of these results are doubtful; see the notes after them.", "structure": {"cell": {"a": 10.476}, "sites": [["K", "24d", 0, 0.25, 0.25], ["Mn", "4a", 0, 0, 0], ["F", "8c", 0.25, 0.25, 0.25], ["F", "24e", 0.2053, 0, 0]], "relaxed_in": "r²SCAN+U (U = 1.7 eV on Mn)", "starting_structure": "a calculated one, made by putting other elements into a structure from the Materials Project or the Crystallography Open Database and relaxing it with the learned potential PET-OMat"}, "values": {"electron_mass_mₑ": 0.63, "electron_density_of_states_mass_mₑ": 0.39, "effective_density_of_conduction_states_at_300_K_per_cm3": 6.1e+18, "conduction_bottom_at": "Γ", "distance_to_the_next_conduction_band_of_its_spin_eV": 2.67, "distance_to_the_conduction_bottom_of_the_other_spin_eV": 0.16, "hole_mass_mₑ": "over 50", "hole_density_of_states_mass_mₑ": 24, "effective_density_of_valence_states_at_300_K_per_cm3": 3e+21, "valence_top_at": "X", "distance_to_the_next_valence_band_of_its_spin_eV": 0.0, "distance_to_the_valence_top_of_the_other_spin_eV": 2.92}, "ground_state": {"method": "r²SCAN+U", "program": "dft", "energy_above_hull_meV_per_atom": 14, "magnetic_order": "ferromagnetic", "kind_of_order_is_decided_in_this_method": false}, "notes_on_the_results": {"notes": ["Holes, whose edge lies at X: 99 mₑ in all directions. Their density-of-states mass, that of one band with both spins which would hold as many carriers as all their valleys do, is 24.0 mₑ. At the edge's own wavevector, the next band of its spin lies 0.07 eV lower. Among the states within 0.1 eV of the edge, that vertical distance falls to zero. The other spin's edge lies about 2.92 eV lower.", "A check of the slopes at some points suggests that the interpolation makes the holes about 9% too light.", "The remaining notes are on the crystal's structure and ground state.", "The magnetic order is undecided, since the lowest states are too close to rank with confidence. The spins lie 7.4 Å or more apart and hardly couple, so they would be paramagnetic at all but the lowest temperatures.", "The gap depends on the order: in r²SCAN+U and on the same k-points, another state, with opposed spins and no net moment, has a gap that is 0.08 eV wider."], "on_the_method": {"known_error": "We have no test on magnets or on bands as narrow as its holes', whose masses depend strongly on the functional and the U, and whose real carriers often hop as small polarons."}}, "run_times": {"this_property": ["r²SCAN+U single point with band energies, 5 runs (15 atoms, 128 k-points, spin-polarised): from 8 s (bands at 16 k-points) to 46 s (bands at 320 k-points) on 16 vCPUs (Intel Xeon), summing to 1.9 min.", "BoltzTraP2, band interpolation and Boltzmann transport (15 atoms, 4 bands, 54 irreducible k-points): 4 s on 4 vCPUs (Intel Xeon).", "Together these used 31 vCPU-minutes."]}}